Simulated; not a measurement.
{"material": "amorphous Sn₅₃Ga₃₇In₁₀ oxide", "family": "amorphous oxide semiconductors", "design": {"base": "Sn", "second": "In", "second_percent": 10, "third": "Ga", "third_percent": 37, "fourth": null, "fourth_percent": 0}, "nominal_atomic_percent": {"Ga": 13.38, "In": 3.62, "O": 63.83, "Sn": 19.17}, "method": "One cell of this glass, which learned potentials quenched from the melt and DFT then relaxed. One cell's values scatter about the glass's. Springs kept the hot anions from pairing. So fast a quench leaves more disorder than a real glass has, and the composition may really crystallise or unmix. VASP then calculated the cells in r²SCAN+rVV10 at one k-point, without spin. A cell counts as relaxed if no force is over 0.15 eV/Å. A learned potential proposes how the ions follow a strain or a field, and directions in which it slides are pinned. That can leave one cell's modulus a fifth too high. The moduli are Voigt's averages, an upper bound. Neighbours are counted within 1.32 times the cation's usual distance to its three nearest anions, and their means are over the cations. The mean bond length averages each kind of bond's median. The formation energy is from the elements' crystals and molecules, whose runs had their own cutoff and k-meshes, with no correction. The electrons' responses are plain r²SCAN's. ε∞ is from our DFT code, by perturbation theory on a 3×3×3 mesh, with the cells as VASP had relaxed them. The ions' part of κ is VASP's, with Born charges from a finite field at one k-point. The spectrum is VASP's, of independent electrons on a 3×3×3 mesh, with the empty bands raised by HSE06's shift. Tauc's line is fitted where α is 30,000 to 200,000 per cm, and no gap is given where it ends well below the cells' lowest transitions. The index is at 633 nm, from our DFT code's ε∞, with that spectrum's dispersion.", "check_against_measurements": {"summary": "Against measurements on dense films and bulk glasses of oxides and oxynitrides, this method's mean error, and its root-mean-square error in a change, were: density 1% low and 5% (45 cases); Young's modulus 18% low and 21% (29 cases); index 1% high and 3% (34 cases); dielectric constant κ 3% low and 37% (76 cases); Tauc gap 13% low and 23% (31 cases, and 1 with no value). Over amorphous materials of all sorts, they were 1% high and 2% for 50 bond lengths, and 1% high and 13% for 53 coordination numbers. No formation energy or thermal conductivity was compared. Those cases had ε∞ from VASP's finite field at one k-point, so the index and κ with our DFT code's ε∞ haven't been compared with measurements.", "properties": {"density": {"bar": "met", "least_change_taken_as_resolved": "12%"}, "Young's modulus": {"bar": "missed, with an error in a change of 21% (23% among films), against a bar of 11% and 64% for predicting no change", "least_change_taken_as_resolved": "26%"}, "refractive index": {"bar": "missed, with an error in a change of 4.1% among films, against a bar of 3.5% and 19% for predicting no change", "least_change_taken_as_resolved": "7%"}, "dielectric constant κ": {"bar": "missed, with an error in a change of 37% (45% among films), against a bar of 15% and 90% for predicting no change", "least_change_taken_as_resolved": "57%"}, "mean bond length": {"bar": "missed, with an error in a change of 2.7% among films, against a bar of 2% and 22% for predicting no change", "least_change_taken_as_resolved": "4%"}, "mean coordination number": {"bar": "missed, with an error in a change of 13% (15% among films), against a bar of 10% and 69% for predicting no change", "least_change_taken_as_resolved": "17%"}}}, "atoms_in_the_cell": {"Ga": 13, "In": 3, "O": 64, "Sn": 20}, "density_g_per_cm3": 6.308, "youngs_modulus_gpa": 122.502, "mean_coordination": 5.611, "mean_bond_length_angstrom": 2.024, "formation_energy_ev_per_atom": -1.834, "static_dielectric_constant": 15.12, "refractive_index": 2.088, "bulk_modulus_gpa": 116.793, "shear_modulus_gpa": 46.22, "electronic_dielectric_constant": 4.172, "hse06_gap_between_levels_at_gamma_ev": 2.53, "failures": [], "structure_from_the_learned_potential": {"cubic_cell_side_angstrom": 10.701, "positions_angstrom": {"Ga": [[8.778, 9.056, 6.715], [2.255, 3.66, 6.638], [5.824, 0.827, 10.24], [2.897, 9.575, 6.757], [0.019, 7.922, 10.556], [3.665, 3.426, 10.461], [4.581, 4.408, 2.923], [3.758, 1.524, 7.924], [0.796, 7.606, 7.806], [5.785, 7.116, 3.409], [8.386, 8.549, 3.588], [0.223, 0.995, 6.851], [6.745, 6.358, 6.266]], "In": [[7.368, 0.981, 2.635], [9.174, 0.605, 9.387], [10.587, 0.089, 1.706]], "O": [[3.385, 8.069, 1.149], [7.122, 7.544, 10.047], [0.873, 1.741, 2.63], [7.425, 10.051, 9.453], [6.545, 0.003, 1.062], [7.026, 8.007, 4.793], [10.017, 4.334, 10.32], [3.955, 10.562, 5.569], [8.469, 4.754, 7.965], [6.016, 5.664, 7.834], [2.611, 2.945, 8.454], [7.286, 4.684, 10.282], [9.316, 2.141, 6.649], [9.764, 9.522, 0.085], [3.241, 5.279, 7.025], [4.328, 7.629, 9.313], [7.178, 10.316, 6.565], [1.0, 9.665, 3.07], [2.143, 4.657, 5.004], [4.864, 4.089, 9.307], [7.589, 7.756, 7.384], [2.182, 7.886, 4.322], [4.336, 1.804, 0.447], [3.666, 6.073, 3.17], [10.162, 4.31, 4.496], [7.884, 5.148, 5.33], [3.126, 2.893, 3.215], [7.134, 8.003, 2.262], [4.931, 8.731, 7.013], [8.265, 2.203, 4.149], [1.415, 8.479, 9.39], [2.926, 10.587, 8.314], [1.925, 2.912, 0.284], [3.629, 0.362, 2.957], [4.058, 4.59, 1.171], [9.745, 10.323, 7.634], [5.504, 3.236, 4.025], [3.774, 2.427, 6.275], [6.141, 0.617, 4.398], [0.559, 4.387, 7.502], [1.221, 10.188, 6.062], [9.23, 9.637, 4.949], [2.506, 5.42, 9.968], [10.203, 6.984, 8.993], [7.649, 2.19, 9.625], [4.756, 8.676, 3.652], [8.918, 4.503, 2.199], [9.217, 6.926, 0.677], [9.433, 1.495, 0.669], [1.144, 2.309, 5.725], [7.031, 2.857, 1.851], [2.413, 7.739, 6.895], [5.424, 1.622, 8.61], [2.075, 10.461, 0.748], [10.33, 7.767, 6.403], [1.162, 4.849, 2.341], [6.235, 5.426, 2.838], [8.707, 10.036, 2.424], [5.162, 6.444, 5.215], [0.227, 1.624, 8.706], [6.661, 2.987, 6.604], [4.968, 9.879, 9.925], [0.956, 7.171, 1.285], [9.876, 7.411, 3.604]], "Sn": [[6.096, 8.635, 8.656], [9.543, 4.184, 6.37], [2.956, 9.139, 2.813], [4.257, 1.647, 4.511], [10.213, 6.004, 2.229], [3.111, 9.263, 10.068], [4.114, 5.813, 8.668], [0.39, 8.784, 4.799], [3.159, 6.366, 5.279], [5.683, 9.491, 5.326], [6.65, 3.63, 8.48], [8.527, 6.061, 9.58], [7.473, 4.036, 3.606], [2.636, 6.03, 1.289], [7.589, 1.442, 5.894], [0.814, 3.431, 9.342], [7.734, 9.049, 0.644], [8.473, 3.295, 0.518], [2.662, 1.534, 1.607], [1.096, 3.352, 3.848]]}}, "structure_relaxed_by_dft": {"cubic_cell_side_angstrom": 10.696, "positions_angstrom": {"Ga": [[8.778, 9.047, 6.72], [2.253, 3.661, 6.636], [5.855, 0.826, 10.218], [2.909, 9.558, 6.763], [0.018, 7.924, 10.55], [3.662, 3.41, 10.439], [4.591, 4.396, 2.908], [3.757, 1.519, 7.916], [0.797, 7.588, 7.805], [5.771, 7.109, 3.403], [8.378, 8.547, 3.592], [0.236, 0.988, 6.854], [6.745, 6.364, 6.257]], "In": [[7.361, 0.981, 2.635], [9.173, 0.607, 9.386], [10.58, 0.095, 1.71]], "O": [[3.389, 8.073, 1.149], [7.114, 7.544, 10.049], [0.873, 1.744, 2.624], [7.418, 10.057, 9.448], [6.534, 10.689, 1.072], [7.026, 7.996, 4.812], [10.006, 4.346, 10.325], [3.956, 10.564, 5.569], [8.461, 4.747, 7.967], [6.014, 5.678, 7.835], [2.61, 2.942, 8.461], [7.276, 4.682, 10.286], [9.32, 2.138, 6.647], [9.761, 9.528, 0.085], [3.252, 5.269, 7.014], [4.317, 7.628, 9.312], [7.17, 10.311, 6.571], [0.996, 9.667, 3.073], [2.12, 4.673, 4.996], [4.86, 4.089, 9.288], [7.589, 7.752, 7.396], [2.177, 7.875, 4.315], [4.336, 1.786, 0.429], [3.668, 6.071, 3.157], [10.154, 4.305, 4.497], [7.889, 5.157, 5.323], [3.129, 2.896, 3.212], [7.119, 7.996, 2.267], [4.924, 8.719, 7.009], [8.272, 2.197, 4.148], [1.427, 8.462, 9.385], [2.911, 10.581, 8.319], [1.917, 2.907, 0.29], [3.622, 0.363, 2.956], [4.06, 4.584, 1.153], [9.75, 10.313, 7.642], [5.511, 3.225, 4.029], [3.773, 2.432, 6.268], [6.145, 0.61, 4.393], [0.559, 4.401, 7.502], [1.227, 10.179, 6.059], [9.226, 9.646, 4.95], [2.481, 5.418, 9.957], [10.184, 6.98, 8.985], [7.63, 2.184, 9.634], [4.75, 8.679, 3.662], [8.923, 4.495, 2.206], [9.204, 6.929, 0.686], [9.431, 1.505, 0.672], [1.152, 2.302, 5.717], [7.019, 2.858, 1.853], [2.419, 7.719, 6.885], [5.436, 1.621, 8.58], [2.072, 10.46, 0.747], [10.326, 7.751, 6.393], [1.16, 4.846, 2.333], [6.244, 5.419, 2.833], [8.704, 10.033, 2.426], [5.153, 6.434, 5.208], [0.219, 1.645, 8.707], [6.673, 2.993, 6.595], [4.968, 9.881, 9.902], [0.963, 7.175, 1.291], [9.875, 7.408, 3.604]], "Sn": [[6.091, 8.626, 8.657], [9.538, 4.185, 6.373], [2.952, 9.134, 2.817], [4.261, 1.647, 4.508], [10.209, 6.004, 2.226], [3.111, 9.27, 10.072], [4.106, 5.814, 8.66], [0.39, 8.78, 4.796], [3.158, 6.361, 5.273], [5.684, 9.49, 5.328], [6.641, 3.628, 8.475], [8.51, 6.06, 9.58], [7.477, 4.033, 3.611], [2.637, 6.022, 1.284], [7.594, 1.437, 5.895], [0.814, 3.452, 9.349], [7.731, 9.043, 0.651], [8.466, 3.298, 0.526], [2.668, 1.537, 1.602], [1.094, 3.352, 3.843]]}}, "run_times": ["r²SCAN response to a field in our DFT code, 4 runs (97 to 102 atoms): 26 to 35 s each on one H100."]}